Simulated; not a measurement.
{"formula": "Zr2Pd2Ga3", "space_group": "C2/m", "property": "optical response and colour of a metal", "method": {"name": "r²SCAN", "program": "dft", "known_error": "In our tests on 21 metals, its reflectance near 633 nm missed the measured one by 4 percentage points in the median, but by 19 to 28 in copper, TiN and AuAl₂, and in an earlier test by 38 in VN."}, "notes": ["The spectrum is that of independent particles, without local fields or spin–orbit coupling. The free electrons' damping isn't calculated, but taken as 0.1 eV. The transitions between bands are smeared by 0.1 eV, and their lifetimes, which would smooth peaks and dips, are left out.", "A reflectance is a flat surface's at normal incidence, and the colour is that of its mirror reflection in daylight. They and ε are means over polarisations. The film is free-standing and has that mean ε, and the sunlight is AM1.5G. The sphere is far smaller than the wavelength, and a value for a range is a mean over photon energy.", "The lowest plasmon is taken as the first energy at which ε₁ rises through zero with an ε₂ under 2, or under 5 if that zero is sharp. The strongest peak of energy loss can lie far higher. Over 8 eV ε₁ often grazes zero, so the plasmon can be many eV wide, and another zero could have counted. Its energy hasn't been tested against measurement."], "values": {"unscreened_plasma_energy_of_free_electrons_eV": 3.7, "least_unscreened_plasma_energy_over_polarisations_eV": 3.05, "polarisation_of_plasmon_and_onset": "in the direction in which the crystal conducts best", "lowest_plasmon_eV": 14.58, "interband_onset_eV": null, "reflectance_percent": {"450 nm": 46, "550 nm": 51, "633 nm": 54, "650 nm": 54}, "permittivity_at_633_nm": {"ε1": -0.88, "ε2": 19}, "interband_ε2": {"0.5 eV": 49, "0.75 eV": 34, "1 eV": 38, "1.25 eV": 37, "1.5 eV": 26, "2 eV": 19, "3 eV": 13, "5 eV": 10}, "plasmonic_quality_−ε1/ε2_at_633_nm": 0.05, "colour_CIELAB": {"L*": 77, "a*": 1, "b*": 5, "C*": 5}, "sunlight_absorbed_by_an_opaque_piece_percent": 43, "daylight_through_a_10_nm_film_percent": 27, "width_of_hyperbolic_range_eV": 0.0, "absorption_of_a_small_sphere_in_water_um2_per_um3": {"400 to 700 nm": 16, "700 to 1350 nm": 5.1}, "mean_interband_ε2_from_800_to_2500_nm": 35}, "structure": {"cell": {"a": 9.857, "b": 4.158, "c": 6.429, "beta": 114.46}, "sites": [["Zr", "4i", 0.3521, 0, 0.2221], ["Pd", "4i", 0.3543, 0, 0.7792], ["Ga", "2a", 0, 0, 0], ["Ga", "4i", 0.1064, 0, 0.4391]], "relaxed_in": "r²SCAN", "starting_structure": "a calculated one from the Alexandria database"}, "ground_state": {"method": "r²SCAN", "program": "dft", "energy_above_hull_meV_per_atom": 59, "magnetic_order": "none"}, "notes_on_the_results": {"notes": ["The free electrons' plasma energy is 3.70 eV (4.3 at 12° from a, 3.7 along b and 3.1 at 36° from c). The plasmon is given for light polarised in the direction in which the crystal conducts best. That polarisation's ε₁ first rises through zero at 2.38 eV, but with an ε₂ of 14 that is too damped to count as a plasmon. The lowest zero that is sharp, or has little loss, is the plasmon at 14.58 eV.", "For light polarised in the direction in which the crystal conducts best, the ε₂ of the transitions between bands is already over 1 at 0.3 eV, the lowest energy that is looked at, so no onset is given. A clear window, in which it stays under 1 just above the plasmon, is looked for only where the plasmon lies under 5 eV.", "At 633 nm, by axis, ε is −5.0 + 22i at 35° from a, −1.4 + 18i along b and 3.7 + 17i at 11° from c. Depending on the polarisation, the reflectance runs from 48 to 59%, a contrast of 11 points.", "The absorption of a small sphere of it in water has no strong, clear peak between 0.5 and 5 eV, but rises to 47 μm² per μm³ by 5 eV. The sphere's plasmon needs ε₁ near −3.5 and a small ε₂.", "From 1.66 eV to 3.16 eV, ε₁ is negative for one polarisation and positive for another, and that is the widest of several such stretches. But to count as hyperbolic it has to be larger in size than ε₂ in both, and no such range is 0.05 eV wide. Within that stretch it comes nearest at 2.49 eV, where ε is −3.4 + 12i at 36° from a and 4.0 + 15i at 11° from c."]}, "run_times": {"this_property": ["r²SCAN single point with independent-particle optics (7 atoms, 525 k-points, 107 bands, k·p interpolation between the k-points): 65 s on 4 vCPUs (AMD EPYC)."]}}